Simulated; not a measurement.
{"series": "Ions by the loss of X from ReX3, in the gas", "what_changes": "the ligand X", "about": "These values are gathered from the members' own records, and the series may have further members that aren't given here. A pair of members is compared in the methods that have both. The methods disagree on it if two put it in opposite orders, each by more than any stated margin, and it's otherwise too close to tell if one is within that margin. Signs are counted likewise. A percentage is null where the mean size is within the margin. Agreement between methods doesn't show that they're right.", "quantities": [{"quantity": "the threshold at 0 K of dissociative attachment, with the electron on what is lost, in eV", "methods_and_checks": ["A threshold is the least energy that an electron has to bring for the parts at rest, with no barrier or resonance calculated, and a negative one means that the step gives out energy. Single points in PySCF, in a triple-zeta basis with diffuse functions (quadruple zeta for CCSD(T)), on ωB97X-D3(BJ) structures, with a shared spin–orbit shift and, unless the value is vertical, zero-point energy. A member may never have been made. Each ion has the lowest form that any start reached. Other isomers weren't searched for, and may lie lower. Thresholds of attachment aren't checked against measurements."], "members": [{"member": "e⁻ + ReH3 → ReH2 + H⁻ (X = H)", "note": "The triplet of ReH3 lies too close to its quintet to be sure of its spin. The quartet of ReH2 lies too close to its sextet to be sure of its spin.", "ωB97M-V": 1.9, "PBE0-D3(BJ)": 2.01, "r²SCAN-D4": 2.04, "B2GP-PLYP-D3(BJ)": 2.09, "CCSD(T)": 1.84}, {"member": "e⁻ + ReMe3 → ReMe2 + CH3⁻ (X = Me)", "ωB97M-V": 2.48, "PBE0-D3(BJ)": 2.75, "r²SCAN-D4": 2.92, "B2GP-PLYP-D3(BJ)": 2.67, "CCSD(T)": 2.49}, {"member": "e⁻ + ReF3 → ReF2 + F⁻ (X = F)", "ωB97M-V": 1.49, "PBE0-D3(BJ)": 1.31, "r²SCAN-D4": 1.61, "B2GP-PLYP-D3(BJ)": 1.35, "CCSD(T)": 1.15}, {"member": "e⁻ + ReCl3 → ReCl2 + Cl⁻ (X = Cl)", "ωB97M-V": -0.26, "PBE0-D3(BJ)": -0.19, "r²SCAN-D4": -0.08, "B2GP-PLYP-D3(BJ)": -0.17, "CCSD(T)": -0.38}, {"member": "e⁻ + ReBr3 → ReBr2 + Br⁻ (X = Br)", "ωB97M-V": -0.57, "PBE0-D3(BJ)": -0.48, "r²SCAN-D4": -0.38, "B2GP-PLYP-D3(BJ)": -0.38, "CCSD(T)": -0.67}, {"member": "e⁻ + ReI3 → ReI2 + I⁻ (X = I)", "ωB97M-V": -0.92, "PBE0-D3(BJ)": -0.75, "r²SCAN-D4": -0.69, "B2GP-PLYP-D3(BJ)": -0.54, "CCSD(T)": -0.93}, {"member": "e⁻ + Re(OH)3 → Re(OH)2 + OH⁻ (X = OH, hydroxo)", "note": "The spin–orbit shift, which is only rough for a transition metal's ions, is 0.35 eV for this value. The doublet of Re(OH)2 lies too close to its quartet to be sure of its spin.", "ωB97M-V": 2.27, "PBE0-D3(BJ)": 2.53, "r²SCAN-D4": 2.75, "B2GP-PLYP-D3(BJ)": 2.39, "CCSD(T)": 2.25}], "agreement": {"margin": 0.05, "all methods": {"on_each_member's_sign": {"agree": 7, "disagree": 0}, "on_each_pair's_order": {"agree": 21, "disagree": 0}}, "PBE0-D3(BJ) against ωB97M-V": {"on_each_member's_sign": {"agree": 7, "disagree": 0}, "on_each_pair's_order": {"agree": 21, "disagree": 0}, "mean_difference": 0.113, "mean_absolute_difference_as_percent_of_the_mean_size": 11.6, "mean_absolute_difference_in_changes_between_members_as_percent_of_their_mean_size": 10.0}, "r²SCAN-D4 against ωB97M-V": {"on_each_member's_sign": {"agree": 7, "disagree": 0}, "on_each_pair's_order": {"agree": 21, "disagree": 0}, "mean_difference": 0.254, "mean_absolute_difference_as_percent_of_the_mean_size": 18.0, "mean_absolute_difference_in_changes_between_members_as_percent_of_their_mean_size": 9.6}, "B2GP-PLYP-D3(BJ) against ωB97M-V": {"on_each_member's_sign": {"agree": 7, "disagree": 0}, "on_each_pair's_order": {"agree": 21, "disagree": 0}, "mean_difference": 0.146, "mean_absolute_difference_as_percent_of_the_mean_size": 13.1, "mean_absolute_difference_in_changes_between_members_as_percent_of_their_mean_size": 10.1}, "CCSD(T) against ωB97M-V": {"on_each_member's_sign": {"agree": 7, "disagree": 0}, "on_each_pair's_order": {"agree": 21, "disagree": 0}, "mean_difference": -0.0914, "mean_absolute_difference_as_percent_of_the_mean_size": 6.7, "mean_absolute_difference_in_changes_between_members_as_percent_of_their_mean_size": 7.5}}}, {"quantity": "the threshold at 0 K of dissociative ionisation, in eV", "methods_and_checks": ["A threshold is the least energy that an electron has to bring for the parts at rest, with no barrier or resonance calculated, and a negative one means that the step gives out energy. Single points in PySCF, in a triple-zeta basis with diffuse functions (quadruple zeta for CCSD(T)), on ωB97X-D3(BJ) structures, with a shared spin–orbit shift and, unless the value is vertical, zero-point energy. A member may never have been made. Each ion has the lowest form that any start reached. Other isomers weren't searched for, and may lie lower. The check that follows covers only the members that are marked as within it. On 16 measured thresholds of dissociative ionisation (of halomethanes, three hydrides and three carbonyls), ωB97M-V is off by a mean of 0.25 eV (2.1%), which passes the limit of 3% that was set beforehand, as do its trends."], "members": [{"member": "e⁻ + ReH3 → ReH2⁺ + H + 2 e⁻ (X = H)", "note": "The triplet of ReH3 lies too close to its quintet to be sure of its spin.", "ωB97M-V": 10.23, "PBE0-D3(BJ)": 10.14, "r²SCAN-D4": 10.23, "B2GP-PLYP-D3(BJ)": 10.08, "CCSD(T)": 10.15}, {"member": "e⁻ + ReF3 → ReF2⁺ + F + 2 e⁻ (X = F)", "ωB97M-V": 13.91, "PBE0-D3(BJ)": 13.64, "r²SCAN-D4": 13.86, "B2GP-PLYP-D3(BJ)": 13.83, "CCSD(T)": 13.75}, {"member": "e⁻ + ReCl3 → ReCl2⁺ + Cl + 2 e⁻ (X = Cl)", "ωB97M-V": 12.2, "PBE0-D3(BJ)": 12.15, "r²SCAN-D4": 12.17, "B2GP-PLYP-D3(BJ)": 12.14, "CCSD(T)": 12.13}, {"member": "e⁻ + ReBr3 → ReBr2⁺ + Br + 2 e⁻ (X = Br)", "ωB97M-V": 11.39, "PBE0-D3(BJ)": 11.41, "r²SCAN-D4": 11.43, "B2GP-PLYP-D3(BJ)": 11.42, "CCSD(T)": 11.37}, {"member": "e⁻ + ReI3 → ReI2⁺ + I + 2 e⁻ (X = I)", "ωB97M-V": 10.51, "PBE0-D3(BJ)": 10.55, "r²SCAN-D4": 10.51, "B2GP-PLYP-D3(BJ)": 10.59, "CCSD(T)": 10.43}, {"member": "e⁻ + Re(OH)3 → Re(OH)2⁺ + OH + 2 e⁻ (X = OH, hydroxo)", "note": "The methods disagree on the spin of Re(OH)2⁺: the quintet is lower in PBE0-D3(BJ) and r²SCAN-D4, by up to 0.07 eV. The relaxed Re(OH)2⁺ is taken as the triplet in every method. The spin–orbit shift, which is only rough for a transition metal's ions, is 0.43 eV for this value.", "ωB97M-V": 11.61, "PBE0-D3(BJ)": 11.6, "r²SCAN-D4": 11.74, "B2GP-PLYP-D3(BJ)": 11.61, "CCSD(T)": 11.64}], "agreement": {"margin": 0.05, "all methods": {"on_each_member's_sign": {"agree": 6, "disagree": 0}, "on_each_pair's_order": {"agree": 15, "disagree": 0}}, "PBE0-D3(BJ) against ωB97M-V": {"on_each_member's_sign": {"agree": 6, "disagree": 0}, "on_each_pair's_order": {"agree": 15, "disagree": 0}, "mean_difference": -0.06, "mean_absolute_difference_as_percent_of_the_mean_size": 0.7, "mean_absolute_difference_in_changes_between_members_as_percent_of_their_mean_size": 8.1}, "r²SCAN-D4 against ωB97M-V": {"on_each_member's_sign": {"agree": 6, "disagree": 0}, "on_each_pair's_order": {"agree": 15, "disagree": 0}, "mean_difference": 0.015, "mean_absolute_difference_as_percent_of_the_mean_size": 0.4, "mean_absolute_difference_in_changes_between_members_as_percent_of_their_mean_size": 4.7}, "B2GP-PLYP-D3(BJ) against ωB97M-V": {"on_each_member's_sign": {"agree": 6, "disagree": 0}, "on_each_pair's_order": {"agree": 15, "disagree": 0}, "mean_difference": -0.03, "mean_absolute_difference_as_percent_of_the_mean_size": 0.6, "mean_absolute_difference_in_changes_between_members_as_percent_of_their_mean_size": 6.5}, "CCSD(T) against ωB97M-V": {"on_each_member's_sign": {"agree": 6, "disagree": 0}, "on_each_pair's_order": {"agree": 15, "disagree": 0}, "mean_difference": -0.0633, "mean_absolute_difference_as_percent_of_the_mean_size": 0.6, "mean_absolute_difference_in_changes_between_members_as_percent_of_their_mean_size": 4.8}}}, {"quantity": "the threshold at 0 K of dissociative attachment, with the electron on what remains, in eV", "methods_and_checks": ["A threshold is the least energy that an electron has to bring for the parts at rest, with no barrier or resonance calculated, and a negative one means that the step gives out energy. Single points in PySCF, in a triple-zeta basis with diffuse functions (quadruple zeta for CCSD(T)), on ωB97X-D3(BJ) structures, with a shared spin–orbit shift and, unless the value is vertical, zero-point energy. A member may never have been made. Each ion has the lowest form that any start reached. Other isomers weren't searched for, and may lie lower. Thresholds of attachment aren't checked against measurements."], "members": [{"member": "e⁻ + ReH3 → ReH2⁻ + H (X = H)", "note": "The triplet of ReH3 lies too close to its quintet to be sure of its spin.", "ωB97M-V": 1.11, "PBE0-D3(BJ)": 1.36, "r²SCAN-D4": 1.55, "B2GP-PLYP-D3(BJ)": 1.18, "CCSD(T)": 1.17}, {"member": "e⁻ + ReF3 → ReF2⁻ + F (X = F)", "ωB97M-V": 2.73, "PBE0-D3(BJ)": 2.81, "r²SCAN-D4": 3.27, "B2GP-PLYP-D3(BJ)": 2.75, "CCSD(T)": 2.57}, {"member": "e⁻ + ReCl3 → ReCl2⁻ + Cl (X = Cl)", "ωB97M-V": 0.89, "PBE0-D3(BJ)": 1.29, "r²SCAN-D4": 1.56, "B2GP-PLYP-D3(BJ)": 1.03, "CCSD(T)": 0.9}, {"member": "e⁻ + ReBr3 → ReBr2⁻ + Br (X = Br)", "ωB97M-V": 0.17, "PBE0-D3(BJ)": 0.69, "r²SCAN-D4": 0.97, "B2GP-PLYP-D3(BJ)": 0.5, "CCSD(T)": 0.28}, {"member": "e⁻ + ReI3 → ReI2⁻ + I (X = I)", "ωB97M-V": -0.57, "PBE0-D3(BJ)": 0.05, "r²SCAN-D4": 0.29, "B2GP-PLYP-D3(BJ)": -0.03, "CCSD(T)": -0.35}, {"member": "e⁻ + Re(OH)3 → Re(OH)2⁻ + OH (X = OH, hydroxo)", "ωB97M-V": 3.09, "PBE0-D3(BJ)": 3.24, "r²SCAN-D4": 3.59, "B2GP-PLYP-D3(BJ)": 3.24, "CCSD(T)": 2.99}], "agreement": {"margin": 0.05, "all methods": {"on_each_member's_sign": {"agree": 5, "disagree": 1}, "on_each_pair's_order": {"agree": 14, "disagree": 0, "too_close_to_tell": 1}}, "PBE0-D3(BJ) against ωB97M-V": {"on_each_member's_sign": {"agree": 5, "disagree": 0, "too_close_to_tell": 1}, "on_each_pair's_order": {"agree": 15, "disagree": 0}, "mean_difference": 0.337, "mean_absolute_difference_as_percent_of_the_mean_size": 23.6, "mean_absolute_difference_in_changes_between_members_as_percent_of_their_mean_size": 15.1}, "r²SCAN-D4 against ωB97M-V": {"on_each_member's_sign": {"agree": 5, "disagree": 1}, "on_each_pair's_order": {"agree": 14, "disagree": 0, "too_close_to_tell": 1}, "mean_difference": 0.635, "mean_absolute_difference_as_percent_of_the_mean_size": 44.5, "mean_absolute_difference_in_changes_between_members_as_percent_of_their_mean_size": 11.9}, "B2GP-PLYP-D3(BJ) against ωB97M-V": {"on_each_member's_sign": {"agree": 5, "disagree": 0, "too_close_to_tell": 1}, "on_each_pair's_order": {"agree": 15, "disagree": 0}, "mean_difference": 0.208, "mean_absolute_difference_as_percent_of_the_mean_size": 14.6, "mean_absolute_difference_in_changes_between_members_as_percent_of_their_mean_size": 12.9}, "CCSD(T) against ωB97M-V": {"on_each_member's_sign": {"agree": 6, "disagree": 0}, "on_each_pair's_order": {"agree": 15, "disagree": 0}, "mean_difference": 0.0233, "mean_absolute_difference_as_percent_of_the_mean_size": 7.7, "mean_absolute_difference_in_changes_between_members_as_percent_of_their_mean_size": 9.8}}}]}